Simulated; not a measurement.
{"formula": "La2CuTi3O10", "space_group": "I-4m2", "property": "relaxed structure and formation energy", "method": {"name": "r²SCAN", "program": "dft", "known_error": "On oxides and halides in our tests, it missed measured formation enthalpies by 0.07 eV per atom and volumes by 1% on average. Its competing phases and elements may have used any of our builds. Put on one zero, their energies agreed within 0.13 meV per atom in nine of ten, but about one magnetic run in fifty ended in another state."}, "notes": ["The hull is built from a list of measured and predicted phases of these elements, in the same method. Most of those were relaxed by a learned potential and then loosely by DFT, which in a few left the potential's cell as it was.", "In our tests the cohesive energies of 22 transition metals missed by 0.4 eV per atom on average, and a compound carries its elements' errors in proportion.", "A label such as Ti1 counts that element's sites, in the structure's order.", "Our list of phases has no other structure of this formula, so none was compared.", "Its gap is called direct or indirect in the zone of the magnetic cell, which is twice as large as the crystal's primitive cell and folds its bands.", "r²SCAN can choose the wrong magnetic order, or give one to a crystal that really has none."], "caution": "Some of these results are doubtful; see the notes after them.", "structure": {"cell": {"a": 3.831, "c": 26.096}, "sites": [["La", "4e", 0, 0, 0.4173], ["Cu", "2c", 0, 0.5, 0.25], ["Ti", "2a", 0, 0, 0], ["Ti", "4e", 0, 0, 0.1621], ["O", "4e", 0, 0, 0.0741], ["O", "4e", 0, 0, 0.2307], ["O", "4f", 0, 0.5, 0.0007], ["O", "4f", 0, 0.5, 0.1474], ["O", "4f", 0, 0.5, 0.6443]], "relaxed_in": "r²SCAN", "before_relaxation": {"source": "a calculated one from the Materials Project", "space_group": "I-4m2", "cell": {"a": 3.845, "c": 26.66}, "sites": [["La", "4e", 0, 0, 0.4175], ["Cu", "2c", 0, 0.5, 0.25], ["Ti", "2a", 0, 0, 0], ["Ti", "4e", 0, 0, 0.1604], ["O", "4e", 0, 0, 0.0733], ["O", "4e", 0, 0, 0.2283], ["O", "4f", 0, 0.5, 0.0002], ["O", "4f", 0, 0.5, 0.1451], ["O", "4f", 0, 0.5, 0.6433]]}}, "values": {"formation_energy_eV_per_atom": -3.166, "energy_above_hull_meV_per_atom": 60, "cohesive_energy_eV_per_atom": 6.55, "band_gap_eV": 1.13, "gap_is_direct": false, "least_direct_gap_eV": 1.29, "density_g_per_cm3": 5.59, "volume_Å3_per_atom": 11.97, "magnetic_order": "antiferromagnetic", "kind_of_order_is_decided_in_this_method": true, "net_moment_μB_per_formula_unit": 0.0, "dimensions_of_bonding": 3, "is_polar": false, "nearest_neighbours_Å": {"Ti–O": 1.79, "Cu–O": 1.98, "La–O": 2.5}, "neighbours": {"La": "12 O at 2.50 to 2.90 Å [LaO₁₂ cuboctahedron]", "Cu": "6 O (4 at 1.98 and 2 at 2.68 Å)", "Ti1": "6 O (4 at 1.92 and 2 at 1.93 Å) [TiO₆ octahedron]", "Ti2": "6 O (5 at 1.79 to 1.97 and 1 at 2.30 Å) [TiO₆ octahedron, uneven bonds, angles 76 to 104°]", "O1": "2 Ti at 1.93 and 2.30 Å (180° apart) and 4 La at 2.72 Å", "O2": "1 Ti at 1.79 Å and 2 Cu at 1.98 Å", "O3": "2 Ti at 1.92 Å (179° apart) and 4 La (2 at 2.87 and 2 at 2.90 Å)", "O4": "2 Ti at 1.95 Å (157° apart), 2 La at 2.55 Å and 1 Cu at 2.68 Å", "O5": "2 Ti at 1.97 Å (153° apart) and 2 La at 2.50 Å"}, "shortest_distances_of_other_pairs_Å": {"Cu–Ti": 2.99, "La–Ti": 3.41, "La–La": 3.83, "Cu–Cu": 3.83, "Ti–Ti": 3.83}, "lowest_mixture_of_other_formulas": [{"formula": "La2Ti4O11", "space_group": "C2/c", "share_of_atoms": 0.531, "formation_energy_eV_per_atom": -3.536, "structure_is_by_analogy": true}, {"formula": "La2Ti2O7", "space_group": "P2_1", "share_of_atoms": 0.344, "formation_energy_eV_per_atom": -3.639, "structure_is_from": "the Materials Project"}, {"formula": "CuO", "space_group": "C2/c", "share_of_atoms": 0.125, "formation_energy_eV_per_atom": -0.771, "structure_is_from": "the Materials Project"}], "energy_above_that_mixture_meV_per_atom": 60}, "notes_on_the_results": {"notes": ["DFT reaches this structure both by itself and after a learned potential has taken the relaxation's first steps. No distortion of lower symmetry was looked for, except any that an order of spins or orbitals brings, so the crystal may be unstable against one.", "Through its 12 O, La shares faces with 5 La and 8 Ti, and corners with 8 La and 2 Cu. Through its 6 O, Cu shares edges with 4 Ti, and corners with 4 La and 4 Cu (Cu–O–Cu 150°). Through its 6 O, Ti1 shares faces with 8 La, and corners with 6 Ti (Ti–O–Ti 179 to 180°). Through its 6 O, Ti2 shares faces with 4 La, edges with 2 Cu, and corners with 5 Ti (Ti–O–Ti 153 to 180°).", "The formation energy is relative to double hcp La, fcc Cu, ω-Ti (lower in r²SCAN than its usual form) and O₂ molecules.", "Without a U, the gap in r²SCAN of a compound with moments on an open d shell can be several times too narrow."]}, "run_times": {"relaxation_and_ground_state": ["The learned potential PET-MAD, first guess at the structure, which DFT may not use (16 atoms): 12 s on 4 vCPUs (AMD EPYC).", "r²SCAN single point, 9 runs (16 atoms): from 13 s (81 k-points, light settings) to 35 s (200 k-points, spin-polarised) on 4 vCPUs (AMD EPYC), summing to 3.3 min.", "r²SCAN single point, 4 runs (32 atoms, spin-polarised): from 17 s (50 k-points, light settings) to 41 s (100 k-points, light settings) on 16 vCPUs (AMD EPYC), summing to 2.1 min.", "r²SCAN relaxation, 3 runs (spin-polarised): from 15 s (16 atoms, 49 k-points, 6 steps) to 34 s (32 atoms, 36 k-points, 8 steps) on 16 vCPUs (AMD EPYC), summing to 69 s.", "r²SCAN single point with band energies, 2 runs (32 atoms, 100 k-points, spin-polarised): 64 s (bands at 46 k-points) and 66 s (bands at 29 k-points) on 16 vCPUs (AMD EPYC).", "Together these used 1.7 vCPU-hours."]}}